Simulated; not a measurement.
{"formula": "PaCl5", "space_group": "C2/c", "property": "orbital make-up of the electronic states", "method": {"name": "r²SCAN+rVV10, with Löwdin's projections of the states", "program": "our DFT code", "known_error": "In our tests on 61 crystals, our DFT code and VASP agreed within 0.05 eV on a centre and 1 point on a share nine times in ten, but another choice of orbitals often changes a share by 10 to 60% of itself, and typically moves a centre by 0.1 eV, or by 0.3 for an early metal's d and 0.7 for a metal's p."}, "notes": ["Our DFT code projects the states on free atoms' orbitals, made orthogonal by Löwdin's method, and our own script averages over energy, so counts and shares are approximate.", "A shell's centre is the mean energy of the middle 80% of its filled states, over all its element's atoms, and its marks are the means around their 10% and 90% points. Its count includes its share of the bonds, so a formally empty shell has one too.", "Energies are from the valence-band top, and states are counted down to −12 eV, or −17 for Pa 6d and Cl 3p. A shell may have gaps between its marks, so its centre is a mean and needn't be a level. Weight in a distant band can pull a mark far out, and the centre too.", "In reality the 5f states of Pa are much changed by spin–orbit coupling and by correlation, which are left out, so their figures are only a rough guide.", "The shares of the highest filled and the lowest empty state are means over any states that are degenerate with them. Those within 0.3 eV can differ, since a flatter band nearby can outweigh that state.", "The rest of the states lies in shells that aren't named, such as most elements' outer s, or in no orbital, as between the atoms. Most metals' empty p shells aren't projected on, so their neighbours' counts and shares take in part of that weight.", "The d shell of Pa is wide enough to take in part of the neighbours' states, so its weight in the filled states can be too high.", "The remaining notes are on the crystal's structure and ground state.", "Few compounds of Pa have been made, so a missing competing phase is likelier than usual.", "Where empty 5f levels set the gap, that in r²SCAN+rVV10 can be far narrower than a hybrid functional's, and we haven't tested it against measurement.", "With spin–orbit coupling a gap in r²SCAN+rVV10 is usually too narrow, so it needn't be nearer the real one than the gap without."], "structure": {"cell": {"a": 7.883, "b": 11.307, "c": 8.41, "beta": 106.9}, "sites": [["Pa", "4e", 0, 0.0727, 0.25], ["Cl", "4e", 0, 0.2939, 0.25], ["Cl", "8f", 0.0097, 0.131, 0.9374], ["Cl", "8f", 0.1717, 0.4326, 0.6573]], "relaxed_in": "r²SCAN+rVV10", "starting_structure": "a measured one from the Crystallography Open Database"}, "values": {"filled_shells": {"Pa 6d": {"electrons_per_atom": 2.5, "centre_eV": null, "lower_mark_eV": null, "upper_mark_eV": -1.2}, "Pa 5f": {"electrons_per_atom": 1.6, "centre_eV": -1.05, "lower_mark_eV": -2.0, "upper_mark_eV": -0.4}, "Cl 3p": {"electrons_per_atom": 5.2, "centre_eV": -1.33, "lower_mark_eV": -2.8, "upper_mark_eV": -0.3}}, "shares_within_0.3_eV_of_the_valence_band_top_percent": {"Cl 3p": 93, "Pa 5f": 4, "Pa 6d": 1, "the rest": 1}, "shares_within_0.3_eV_of_the_conduction_band_bottom_percent": {"Pa 5f": 94, "Cl 3p": 4, "Pa 6d": 1, "the rest": 1}, "shares_of_the_highest_filled_state_percent": {"Cl 3p": 96, "Pa 5f": 2, "the rest": 2}, "shares_of_the_lowest_empty_state_percent": {"Pa 5f": 99}}, "ground_state": {"method": "r²SCAN+rVV10", "program": "our DFT code", "energy_above_hull_meV_per_atom": 0, "magnetic_order": "none"}, "notes_on_the_results": {"notes": ["Part of Pa 6d lies far down, among the s bands, which pull its lower mark down to −13.7 eV, and can pull its centre too, which comes out at −4.49 eV, so neither is given as a value."]}, "run_times": {"this_property": ["Our DFT code, r²SCAN+rVV10 single point with density of states (12 atoms, 48 k-points, 567-point k-mesh for the density of states): 25 s on 16 vCPUs (AMD EPYC)."]}}